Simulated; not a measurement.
{"formula": "CsKGeS3", "space_group": "C2/m", "property": "electric field gradients and quadrupole couplings", "method": {"name": "r²SCAN+rVV10", "program": "dft", "known_error": "In our tests on 74 crystals, 83 quadrupole couplings of various elements lay typically 10% from the measured ones, and within 25% four times in five, though small ones can be far off."}, "notes": ["The gradients are for atoms at rest. Vzz is the tensor's principal value of largest size. A coupling is the size of eQVzz/h, for the isotope's tabulated quadrupole moment Q (Stone, IAEA, INDC(NDS)-0833, 2021). A site's number counts its element's sites in the structure's order.", "The remaining notes are on the crystal's structure and ground state.", "The gap in r²SCAN+rVV10 is typically 20 to 30% too narrow, by our tests."], "caution": "Some of these results are doubtful; see the notes after them.", "structure": {"cell": {"a": 13.515, "b": 6.918, "c": 9.805, "beta": 127.63}, "sites": [["Cs", "4i", 0.1979, 0, 0.8195], ["K", "4i", 0.4192, 0, 0.6405], ["Ge", "4i", 0.1253, 0, 0.1913], ["S", "4g", 0, 0.2423, 0], ["S", "4i", 0.123, 0, 0.4088], ["S", "4i", 0.3072, 0, 0.2489]], "relaxed_in": "r²SCAN+rVV10", "starting_structure": "a calculated one, made by putting other elements into a structure from the Materials Project or the Crystallography Open Database and relaxing it with the learned potential PET-OMat"}, "values": {"sites": {"Cs": {"Vzz_1e21_V_per_m2": 4.72, "asymmetry": 0.25, "isotope": "133Cs", "quadrupole_coupling_size_MHz": 0.392, "highest_NQR_line_MHz": 0.083}, "K": {"Vzz_1e21_V_per_m2": -0.93, "asymmetry": 0.39, "Vzz_axis": "at 43° to its shortest bond (to S)", "isotope": "39K", "quadrupole_coupling_size_MHz": 1.36, "highest_NQR_line_MHz": 0.697}, "Ge": {"Vzz_1e21_V_per_m2": -9.45, "asymmetry": 0.83, "isotope": "73Ge", "quadrupole_coupling_size_MHz": 44.8, "highest_NQR_line_MHz": 7.03}, "S1": {"Vzz_1e21_V_per_m2": -14.0, "asymmetry": 0.58, "isotope": "33S", "quadrupole_coupling_size_MHz": 23.5, "highest_NQR_line_MHz": 12.4}, "S2": {"Vzz_1e21_V_per_m2": 16.8, "asymmetry": 0.18, "isotope": "33S", "quadrupole_coupling_size_MHz": 28.2, "highest_NQR_line_MHz": 14.2}, "S3": {"Vzz_1e21_V_per_m2": 16.7, "asymmetry": 0.11, "isotope": "33S", "quadrupole_coupling_size_MHz": 28.0, "highest_NQR_line_MHz": 14.0}}}, "ground_state": {"method": "r²SCAN+rVV10", "program": "dft", "energy_above_hull_meV_per_atom": 0, "magnetic_order": "none"}, "notes_on_the_results": {"notes": ["Where the asymmetry is near 1, Vzz's sign and axis say little."]}, "run_times": {"this_property": ["r²SCAN+rVV10 single point with electric field gradients (12 atoms, 108 k-points): 12 s on 16 vCPUs (Intel Xeon)."]}}